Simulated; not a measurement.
{"formula": "C12H16Br2MnN8", "space_group": "C2/c", "property": "electric field gradients and quadrupole couplings", "method": {"name": "r²SCAN+rVV10", "program": "dft", "known_error": "In our tests on 74 crystals, none a known magnet or with a U, 83 quadrupole couplings lay typically 10% from the measured ones, but small ones can be far off, and in four salts with nearly degenerate d orbitals Fe's Mössbauer splittings were mostly 1.6 to 3 times too large."}, "notes": ["The gradients are for atoms at rest. Vzz is the tensor's principal value of largest size. A coupling is the size of eQVzz/h, for the isotope's tabulated quadrupole moment Q (Stone, IAEA, INDC(NDS)-0833, 2021). A site's number counts its element's sites in the structure's order.", "The gradients are those of the magnetic state, whose order, uneven filling of the orbitals or slight distortion can give a site a gradient or an asymmetry that the structure's symmetry forbids. Where it makes a site's atoms differ, the largest is given. An NQR line leaves out the hyperfine field of that order, which would split it.", "Our tests had no ²H, and no ¹⁴N in a molecule. Where water or a CH₃, NH₃ or NH₄ group turns, a measured coupling is an average, and can be far smaller.", "The remaining notes are on the crystal's structure and ground state.", "Without a U, the gap in r²SCAN+rVV10 of a compound with moments on an open d shell can be several times too narrow.", "r²SCAN+rVV10 can choose the wrong magnetic order, or give one to a crystal that really has none."], "caution": "Some of these results are doubtful; see the notes after them.", "values": {"sites": {"Mn": {"Vzz_1e21_V_per_m2": 6.26, "asymmetry": 0.1, "isotope": "55Mn", "quadrupole_coupling_size_MHz": 50.0, "highest_NQR_line_MHz": 15.0}, "C1": {"Vzz_1e21_V_per_m2": -2.04, "asymmetry": 0.71}, "C2": {"Vzz_1e21_V_per_m2": 1.49, "asymmetry": 0.45}, "C3": {"Vzz_1e21_V_per_m2": -2.55, "asymmetry": 0.15}, "C4": {"Vzz_1e21_V_per_m2": 1.58, "asymmetry": 0.4}, "C5": {"Vzz_1e21_V_per_m2": -2.55, "asymmetry": 0.11}, "C6": {"Vzz_1e21_V_per_m2": -2.25, "asymmetry": 0.73}, "N1": {"Vzz_1e21_V_per_m2": 7.6, "asymmetry": 0.74, "isotope": "14N", "quadrupole_coupling_size_MHz": 3.76, "highest_NQR_line_MHz": 3.52}, "N2": {"Vzz_1e21_V_per_m2": -6.06, "asymmetry": 0.86, "isotope": "14N", "quadrupole_coupling_size_MHz": 3.0, "highest_NQR_line_MHz": 2.89}, "N3": {"Vzz_1e21_V_per_m2": 7.59, "asymmetry": 0.83, "isotope": "14N", "quadrupole_coupling_size_MHz": 3.75, "highest_NQR_line_MHz": 3.59}, "N4": {"Vzz_1e21_V_per_m2": -5.91, "asymmetry": 0.9, "isotope": "14N", "quadrupole_coupling_size_MHz": 2.92, "highest_NQR_line_MHz": 2.85}, "H1": {"Vzz_1e21_V_per_m2": 2.96, "asymmetry": 0.06, "isotope": "2H", "quadrupole_coupling_size_MHz": 0.205, "highest_NQR_line_MHz": 0.157}, "H2": {"Vzz_1e21_V_per_m2": 2.96, "asymmetry": 0.07, "isotope": "2H", "quadrupole_coupling_size_MHz": 0.205, "highest_NQR_line_MHz": 0.157}, "H3": {"Vzz_1e21_V_per_m2": 2.94, "asymmetry": 0.07, "isotope": "2H", "quadrupole_coupling_size_MHz": 0.203, "highest_NQR_line_MHz": 0.156}, "H4": {"Vzz_1e21_V_per_m2": 3.24, "asymmetry": 0.15, "isotope": "2H", "quadrupole_coupling_size_MHz": 0.224, "highest_NQR_line_MHz": 0.176}, "H5": {"Vzz_1e21_V_per_m2": 3.39, "asymmetry": 0.16, "isotope": "2H", "quadrupole_coupling_size_MHz": 0.234, "highest_NQR_line_MHz": 0.185}, "H6": {"Vzz_1e21_V_per_m2": 2.94, "asymmetry": 0.08, "isotope": "2H", "quadrupole_coupling_size_MHz": 0.203, "highest_NQR_line_MHz": 0.156}, "H7": {"Vzz_1e21_V_per_m2": 2.84, "asymmetry": 0.08, "isotope": "2H", "quadrupole_coupling_size_MHz": 0.196, "highest_NQR_line_MHz": 0.151}, "H8": {"Vzz_1e21_V_per_m2": 2.85, "asymmetry": 0.06, "isotope": "2H", "quadrupole_coupling_size_MHz": 0.197, "highest_NQR_line_MHz": 0.151}, "Br": {"Vzz_1e21_V_per_m2": 8.12, "asymmetry": 0.3, "Vzz_axis": "towards a neighbouring Mn", "isotope": "79Br", "quadrupole_coupling_size_MHz": 60.6, "highest_NQR_line_MHz": 30.8}}}, "structure": {"cell": {"a": 14.191, "b": 9.292, "c": 14.403, "beta": 119.65}, "sites": [["Mn", "4a", 0, 0, 0], ["C", "8f", 0.0463, 0.323, 0.4392], ["C", "8f", 0.0981, 0.3911, 0.3901], ["C", "8f", 0.1463, 0.2808, 0.364], ["C", "8f", 0.178, 0.445, 0.7082], ["C", "8f", 0.2289, 0.46, 0.1733], ["C", "8f", 0.2462, 0.081, 0.1845], ["N", "8f", 0.0613, 0.1807, 0.4433], ["N", "8f", 0.1222, 0.1581, 0.397], ["N", "8f", 0.1549, 0.0074, 0.1552], ["N", "8f", 0.1718, 0.0654, 0.7428], ["H", "8f", -0.0017, 0.3676, 0.4713], ["H", "8f", 0.0989, 0.5045, 0.3746], ["H", "8f", 0.0976, 0.4005, 0.6632], ["H", "8f", 0.1108, 0.1272, 0.7392], ["H", "8f", 0.1425, 0.0551, 0.3914], ["H", "8f", 0.1948, 0.2801, 0.3254], ["H", "8f", 0.2029, 0.4087, 0.097], ["H", "8f", 0.2471, 0.3527, 0.8735], ["Br", "8f", 0.081, 0.1902, 0.9128]], "relaxed_in": "r²SCAN+rVV10", "starting_structure": "a measured one from the Crystallography Open Database"}, "ground_state": {"method": "r²SCAN+rVV10", "program": "dft", "energy_above_hull_meV_per_atom": 218, "magnetic_order": "ferromagnetic", "kind_of_order_is_decided_in_this_method": false}, "notes_on_the_results": {"notes": ["By Löwdin's projections, Br's p orbital along the axis of Vzz holds 1.86 electrons, and the two across it 1.91 each on average. These counts move charge from anions to cations, so they compare only between sites with like neighbours, and to about 0.03 electron. In our tests an imbalance of under 0.2 electron followed the gradient poorly.", "Where the asymmetry is near 1, Vzz's sign and axis say little.", "The remaining notes are on the crystal's structure and ground state.", "Its volume ends 6% smaller than in the measured structure from which it began. The calculation leaves out thermal and zero-point expansion.", "The magnetic order is undecided, since the lowest states are too close to rank with confidence. The spins lie 7.2 Å or more apart and hardly couple, so they would be paramagnetic at all but the lowest temperatures.", "The gap depends on the order: in r²SCAN+rVV10 and on the same k-points, another state, with opposed spins and no net moment, has a gap that is 0.08 eV wider."]}, "run_times": {"this_property": ["r²SCAN+rVV10 single point with electric field gradients (78 atoms, 63 k-points, spin-polarised): 2.5 min on 16 vCPUs (Intel Xeon).", "r²SCAN+rVV10 single point (78 atoms, 63 k-points, spin-polarised): 3.0 min on 16 vCPUs (Intel Xeon).", "Together these used 89 vCPU-minutes."]}}